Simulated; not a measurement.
{"formula": "Fe6IrSi", "space_group": "P4/mmm", "property": "Mössbauer parameters", "of": {"nucleus": "193Ir"}, "method": {"name": "r²SCAN", "program": "dft", "known_error": "These runs use the DFT code's usual PAW data, as the ground state did."}, "notes": ["The hyperfine field rests on the calculated magnetic order, leaves out its orbital and dipolar parts, which can be as large, and isn't given as a value. It has hardly been tested at this nucleus, and may be several times off.", "Spin–orbit coupling is left out, which can move the gradients at and beside Ir. In our tests it moved some heavy elements' by next to nothing, and Bi's in Bi₂Se₃ by over half.", "The gradients are those of the magnetic state, whose order, uneven filling of the orbitals or slight distortion can give a site a gradient or an asymmetry that the structure's symmetry forbids.", "The remaining notes are on the crystal's structure and ground state.", "r²SCAN puts the magnetic metals Cr, Fe and Co too low in energy beside many of their compounds, so one that has been made can seem unstable, most of all where that element is among its competing phases.", "The magnetic orders were compared without spin–orbit coupling, which is strong on Ir, and can change which is lowest.", "r²SCAN can give a metal moments that are too large, or that the real one lacks, and can choose the wrong order."], "structure": {"cell": {"a": 4.09, "c": 5.789}, "sites": [["Fe", "1a", 0, 0, 0], ["Fe", "1d", 0.5, 0.5, 0.5], ["Fe", "4i", 0, 0.5, 0.2445], ["Ir", "1b", 0, 0, 0.5], ["Si", "1c", 0.5, 0.5, 0]], "relaxed_in": "r²SCAN", "starting_structure": "a calculated one from the Open Quantum Materials Database"}, "values": {"sites": {"Ir": {"isomer_shift_mm_per_s": 0.96, "quadrupole_splitting_mm_per_s": -0.53, "Vzz_1e21_V_per_m2": -3.41, "asymmetry": 0, "Vzz_axis": "along c", "contact_hyperfine_field_T": null}}}, "ground_state": {"method": "r²SCAN", "program": "dft", "energy_above_hull_meV_per_atom": 72, "magnetic_order": "ferromagnetic"}, "notes_on_the_results": {"notes": ["The parameters are for atoms at rest. Velocities are for the γ ray of 73 keV. The splitting has the sign of eQVzz, for the ground level's tabulated quadrupole moment Q of +751 mb (Stone, IAEA, INDC(NDS)-0833, 2021).", "At Ir the calculation gives a contact hyperfine field of −143.0 T, counted as positive along the crystal's net spin moment.", "By Löwdin's projections in the DFT code, Ir's d orbitals hold 8.10 electrons, and dxy + dx²−y² − (dxz + dyz)/2 − dz² is −0.02, with z along the axis of Vzz. These counts move charge from anions to cations, so they compare only between sites with like neighbours, and to about 0.03 electron. A positive imbalance makes Vzz more positive, but uneven p orbitals, which aren't counted, often outweigh it.", "The isomer shift is against Ir metal, from the density at the nucleus by a straight line that is fitted to the measured shifts of 7 sites. So few sites make the known error itself unsure, and five of them are complex ions, which we calculated in salts of our own choice."]}, "run_times": {"this_property": ["r²SCAN single point with electric field gradients (8 atoms, 3,920 k-points, spin-polarised): 65 s on 16 vCPUs (Intel Xeon).", "r²SCAN single point with electric field gradients on a coarser k-mesh as a check (8 atoms, 1,936 k-points, spin-polarised): 2.4 min on 4 vCPUs (Intel Xeon).", "r²SCAN single point (8 atoms, 864 k-points, spin-polarised): 83 s on 4 vCPUs (AMD EPYC).", "Together these used 32 vCPU-minutes."]}}